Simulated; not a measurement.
{"formula": "TlClO3", "space_group": "R3m", "property": "electronic permittivity and Born charges", "method": {"name": "HSE06 perturbation theory, with the ions held, on the structure from r²SCAN", "program": "dft", "known_error": "In our tests of HSE06 on 19 crystals without moments, the electronic permittivity was typically 2% from the measured one, and at worst 35% too low."}, "notes": ["The indices and the reflectance, at normal incidence, hold well below the gap and above the vibrations, and the polarisability is by Clausius and Mossotti's relation. A single permittivity is a mean over directions, and the single index and the reflectance follow from the mean electronic permittivity. The principal indices are listed lowest first, and the birefringence is their spread.", "Tensors have x along a and y in the plane of a and b, and a Born tensor is that of the atom at its site's listed position, with a row for each direction of the field.", "The structure's stability wasn't tested in HSE06.", "The values leave out spin–orbit coupling.", "The remaining notes are on the crystal's structure and ground state.", "The gap in r²SCAN is typically 20 to 30% too narrow, by our tests.", "With spin–orbit coupling a gap in r²SCAN is usually too narrow, so it needn't be nearer the real one than the gap without."], "structure": {"cell": {"a": 6.049, "c": 8.096}, "sites": [["Tl", "3a", 0, 0, 0], ["Cl", "3a", 0, 0, 0.4765], ["O", "9b", 0.1321, 0.8679, 0.4059]], "relaxed_in": "r²SCAN", "starting_structure": "a calculated one from the Materials Project"}, "values": {"electronic_permittivity": 3.1, "refractive_index": 1.76, "principal_refractive_indices": [1.671, 1.802, 1.802], "birefringence": 0.13, "reflectance_below_the_gap": 0.076, "electronic_polarisability_Å3_per_formula_unit": 8.4, "electronic_permittivity_tensor": [[3.25, 0, 0], [0, 3.25, 0], [0, 0, 2.79]], "born_charges_e": [{"site": "Tl", "mean": 1.79, "tensor": [[1.91, 0, 0], [0, 1.91, 0], [0, 0, 1.55]]}, {"site": "Cl", "mean": 2.5, "tensor": [[3.25, 0, 0], [0, 3.25, 0], [0, 0, 1.0]]}, {"site": "O", "mean": -1.43, "tensor": [[-2.01, 0.5, 0.47], [0.5, -1.43, -0.27], [-0.03, 0.02, -0.85]]}]}, "ground_state": {"method": "r²SCAN", "program": "dft", "energy_above_hull_meV_per_atom": 174, "magnetic_order": "none"}, "run_times": {"this_property": ["HSE06 single point (5 atoms, 32 k-points): 5 s on 16 vCPUs (Intel Xeon).", "HSE06 DFPT permittivity and Born charges with their ground state (5 atoms, 32 k-points, further k-points of its own for the field's response): 21 s on 16 vCPUs (Intel Xeon).", "Together these used 6.9 vCPU-minutes."]}}